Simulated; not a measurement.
{"formula": "AlPO4", "space_group": "P6_222", "property": "vacancy", "of": {"defect": "O vacancy", "charge": 0}, "method": {"name": "r²SCAN supercell, relaxed in a fixed cell", "program": "dft", "known_error": "In 25 pure metals the vacancy's energy was 0.3 eV from the measured one on average and up to 1.1 eV off, and O's in twelve oxides 0.8 eV and up to 1.9; no alloy or metallic compound was checked, and of magnetic compounds only two oxides, whose O vacancies were 0.3 and 0.9 eV too high."}, "notes": ["It is in a supercell of 72 atoms that repeats every 10.2 Å.", "In the compound the chemical potential of O is at most its element's, and wherever it is lower, the vacancy costs less by as much.", "Only the neutral defect was calculated, though in a crystal with a gap a charged one may cost less.", "The remaining notes are on the crystal's structure and ground state.", "A real form can lie above another if it is made at high pressure or temperature. DFT can also misrank two forms, as r²SCAN puts rutile above anatase, and hcp Co above bcc.", "The gap in r²SCAN is typically 20 to 30% too narrow, by our tests."], "caution": "The crystal's structure or ground state is in some doubt; see the notes after the results.", "structure": {"cell": {"a": 5.122, "c": 11.27}, "sites": [["Al", "3c", 0.5, 0, 0], ["P", "3d", 0.5, 0, 0.5], ["O", "12k", 0.1939, 0.4203, 0.2441]], "relaxed_in": "r²SCAN", "starting_structure": "a measured one from the Crystallography Open Database"}, "values": {"formation_energy_with_its_atom_put_in_its_element_eV": 5.27, "the_same_with_no_atom_moved_eV": 6.06, "element_as": "O₂ molecules", "change_of_net_moment_muB": 0.0}, "ground_state": {"method": "r²SCAN", "program": "dft", "energy_above_hull_meV_per_atom": 14, "magnetic_order": "none"}, "notes_on_the_results": {"notes": ["Relaxing moves the nearest atoms: 1 P by 0.35 Å inwards; 1 Al by 0.27 Å inwards. The distances that shorten by 0.4 Å or more, to under 3.6 Å, are 1 Al–P from 3.18 to 2.54 Å, 1 Al–O from 3.77 to 3.25 Å, 1 Al–O from 3.91 to 3.45 Å, 1 O–P from 3.86 to 3.32 Å and 1 O–P from 4.04 to 3.56 Å.", "The crystal's gap in r²SCAN is 6.23 eV, and the vacancy leaves 2.0 electrons in it, about 0.5 eV above the valence band.", "The vacancy is set against the supercell relaxed without it, which lies 0.18 eV under the undistorted crystal. A learned potential (PET-OMat) finds the crystal itself ready to distort, as DFT does, so DFT started from the undistorted crystal. Other minima weren't looked for, and one may be lower.", "The remaining notes are on the crystal's structure and ground state.", "Its volume ends 5% larger than in the measured structure from which it began, which is beyond the usual error.", "The crystal lies 14 meV per atom above another structure of this formula, a measured one (COD 9010367) in space group P3_121."]}, "run_times": {"this_property": ["The learned potential PET-OMat, relaxations of a supercell with a vacancy (71 atoms, 1 defect position): 3.7 min on 16 vCPUs (AMD EPYC).", "r²SCAN relaxation in a fixed cell, 2 runs (2×2×2 k-mesh): 39 s (72 atoms, 9 steps) and 74 s (71 atoms, 18 steps) on 16 vCPUs (AMD EPYC).", "r²SCAN single point, 5 runs: from 17 s (71 atoms, 2×2×2 k-mesh) to 43 s (71 atoms, 3×3×3 k-mesh) on 16 vCPUs (AMD EPYC), summing to 2.6 min.", "r²SCAN single point, 2 runs (18 atoms): 10 s (32 k-points) and 12 s (108 k-points) on 4 vCPUs (AMD EPYC).", "Together these used 2.2 vCPU-hours.", "Its runs, timed or not, include those on the perfect crystal, but not any shared ones behind its element's energy."]}}